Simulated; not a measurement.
{"formula": "Ba2VO4", "space_group": "P2_1/c", "property": "pair of antisites", "of": {"defect": "Ba and V on each other's sites", "charge": 0}, "method": {"name": "r²SCAN+U (U = 1 eV on V) supercell, relaxed in a fixed cell", "program": "dft", "known_error": "It wasn't checked against measurement; in seven tests a larger cell changed it by up to 0.34 eV, and may change it by more where the two atoms aren't neighbours or leave their sites."}, "notes": ["Only the neutral defect was calculated, though in a crystal with a gap a charged one may cost less.", "An element's sites are numbered in the order in which the structure lists them.", "The remaining notes are on the crystal's structure and ground state.", "r²SCAN+U can choose the wrong magnetic order, or give one to a crystal that really has none.", "A U can give moments to a compound with one d electron that really has none, as it does the metal SrVO₃, and VO₂, whose ions really pair."], "caution": "The crystal's structure or ground state is in some doubt; see the notes after the results.", "structure": {"cell": {"a": 6.129, "b": 7.689, "c": 11.644, "beta": 117.86}, "sites": [["Ba", "4e", 0.0265, 0.0043, 0.3029], ["Ba", "4e", 0.3155, 0.6565, 0.5751], ["V", "4e", 0.3401, 0.2193, 0.5816], ["O", "4e", 0.1421, 0.178, 0.1353], ["O", "4e", 0.2468, 0.174, 0.9268], ["O", "4e", 0.2904, 0.5078, 0.0824], ["O", "4e", 0.3358, 0.7406, 0.3314]], "relaxed_in": "r²SCAN+U (U = 1 eV on V)", "starting_structure": "a calculated one from the Materials Project"}, "values": {"energy_to_exchange_two_nearby_atoms_eV": null}, "ground_state": {"method": "r²SCAN+U", "program": "dft", "energy_above_hull_meV_per_atom": 0, "magnetic_order": "ferromagnetic", "kind_of_order_is_decided_in_this_method": false}, "notes_on_the_results": {"notes": ["Its energy isn't settled. It changes the moments of atoms over 5.1 Å away by up to 0.7 μB, so the supercell has left the crystal's magnetic state. It changes how the orbitals are filled over 5.1 Å away, so the supercell has left the crystal's state. In a supercell of 112 atoms that repeats every 12.9 Å, the calculation gave 4.59 eV for the exchange of Ba1–V (3.55 Å). A lone swap's energy in this crystal may be very different, so nothing here counts as a value. A learned potential (PET-OMat) gave DFT its first guess.", "The remaining notes are on the crystal's structure and ground state.", "The lowest calculated mixture of competing phases rests on the fitted energy of V, with which that metal's compounds are usually off by 0.1 eV for each of its atoms, and seldom by over 0.3. Alloys and other metal-rich compounds of V are left out in r²SCAN+U, and one of them might lower the mixture.", "The magnetic order is undecided, since the lowest states are too close to rank with confidence.", "The gap depends on the order: in r²SCAN+U and on the same k-points, another state, with opposed spins and no net moment, has a gap that is 0.11 eV wider."]}, "run_times": {"this_property": ["The learned potential PET-OMat, relaxations of a supercell with an antisite pair (112 atoms, 6 defect positions): 2.6 min on 16 vCPUs (Intel Xeon).", "r²SCAN+U relaxation in a fixed cell, 9 runs (112 atoms, 4 k-points, spin-polarised): from 5.8 min (8 steps) to 25 min (42 steps) on 16 vCPUs (AMD EPYC), summing to 2.0 h.", "r²SCAN+U single point, 10 runs (spin-polarised): from 23 s (28 atoms, 48 k-points) to 3.7 min (112 atoms, 12 k-points) on 16 vCPUs (AMD EPYC), summing to 20 min.", "r²SCAN+U single point (28 atoms, 16 k-points, spin-polarised): 26 s on 4 vCPUs (AMD EPYC).", "Together these used 38 vCPU-hours.", "Its runs, timed or not, include those on the perfect crystal."]}}